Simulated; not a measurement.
{"formula": "Sn4Se3S2", "space_group": "C2/m", "property": "orbital make-up of the electronic states", "method": {"name": "r²SCAN+rVV10, with Löwdin's projections of the states", "program": "our DFT code", "known_error": "In our tests on 61 crystals, our DFT code and VASP agreed within 0.05 eV on a centre and 1 point on a share nine times in ten, but another choice of orbitals often changes a share by 10 to 60% of itself, and typically moves a centre by 0.1 eV, or by 0.3 for an early metal's d and 0.7 for a metal's p."}, "notes": ["Our DFT code projects the states on free atoms' orbitals, made orthogonal by Löwdin's method, and our own script averages over energy, so counts and shares are approximate.", "A shell's centre is the mean energy of the middle 80% of its filled states, over all its element's atoms, and its marks are the means around their 10% and 90% points. Its count includes its share of the bonds, so a formally empty shell has one too.", "Energies are from the Fermi level, and states are counted down to −17 eV. A shell may have gaps between its marks, so its centre is a mean and needn't be a level. Weight in a distant band can pull a mark far out, and the centre too.", "Densities of states are of both spins, and are converged to about 5%, except beside narrow peaks and in dips. Those at the Fermi level are averaged over about 0.1 eV, so beside a steep edge they take in its tail.", "The rest of the states lies in shells that aren't named, such as most elements' outer s, or in no orbital, as between the atoms.", "These states are calculated without spin–orbit coupling, which would split Se 4p and Sn 5p."], "structure": {"cell": {"a": 13.532, "b": 4.088, "c": 10.129, "beta": 121.91}, "sites": [["Sn", "4i", 0.2089, 0, 0.3165], ["Sn", "4i", 0.4007, 0, 0.1071], ["Se", "2a", 0, 0, 0], ["Se", "4i", 0.19, 0, 0.795], ["S", "4i", 0.3863, 0, 0.6133]], "relaxed_in": "r²SCAN+rVV10", "starting_structure": "a calculated one from the Alexandria database"}, "values": {"filled_shells": {"Sn 5s": {"electrons_per_atom": 1.7, "centre_eV": -6.2, "lower_mark_eV": -10.2, "upper_mark_eV": -0.7}, "Sn 5p": {"electrons_per_atom": 1.8, "centre_eV": null, "lower_mark_eV": null, "upper_mark_eV": -1.6}, "Se 4p": {"electrons_per_atom": 4.5, "centre_eV": -3.27, "lower_mark_eV": -6.7, "upper_mark_eV": -1.1}, "S 3p": {"electrons_per_atom": 4.6, "centre_eV": -3.37, "lower_mark_eV": -6.7, "upper_mark_eV": -1.2}}, "states_at_the_fermi_level_per_eV_per_atom": 0.34, "mean_states_per_eV_per_atom_in_ranges_from_the_fermi_level": {"−1.5 to 0 eV": 0.36, "−0.3 to 0 eV": 0.45, "0 to 0.3 eV": 0.29, "0 to 1.5 eV": 0.16}, "shares_at_the_fermi_level_percent": {"Se 4p": 32, "Sn 5s": 30, "S 3p": 20, "Sn 5p": 13, "the rest": 5}, "states_at_the_fermi_level_per_eV_per_atom_of_its_element": {"Sn 5s": 0.23, "Sn 5p": 0.1, "Se 4p": 0.33, "S 3p": 0.31}}, "ground_state": {"method": "r²SCAN+rVV10", "program": "our DFT code", "energy_above_hull_meV_per_atom": 73, "magnetic_order": "none"}, "notes_on_the_results": {"notes": ["Part of Sn 5p lies far down, among the s bands, which pull its lower mark down to −13.6 eV, and can pull its centre too, which comes out at −5.11 eV, so neither is given as a value.", "Within 1.5 eV of the Fermi level the density of states, per eV and atom and averaged over about 0.1 eV, is highest (0.58) at −0.30 eV. It stays above half of that from −1.08 to +0.53 eV. Unaveraged, it is under 0.002, as in a gap or a very light band, from about +0.93 to +1.13 eV."]}, "run_times": {"this_property": ["Our DFT code, r²SCAN+rVV10 single point with density of states (9 atoms, 10×10×10 k-mesh, 17×17×17 k-mesh for the density of states): 1.9 min on 16 vCPUs (AMD EPYC)."]}}